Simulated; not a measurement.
{"formula": "Li3Ag2NpS6", "space_group": "C2/m", "property": "relaxed structure and formation energy", "method": {"name": "r²SCAN", "program": "dft", "known_error": "On compounds of Pa to Cm in our tests, with or without rVV10, it missed over 50 measured formation enthalpies by 0.07 to 0.08 eV per atom and 147 volumes by 2.2% on average."}, "notes": ["A learned potential took the relaxation's first steps, and DFT finished it. No distortion of lower symmetry was looked for, except any that an order of spins or orbitals brings, so the crystal may be unstable against one.", "The values with spin–orbit coupling rest on a further run, with no atom moved and the spins started along c. All the others leave it out. With Pa to Cm we haven't tested the coupling's effect on the formation energy against measurement, and it can differ much between functionals and between programs.", "The hull is built from a list of measured and predicted phases of these elements, in the same method. Most of those were relaxed by a learned potential and then loosely by DFT, which in a few left the potential's cell as it was.", "In our tests the cohesive energies of 22 transition metals missed by 0.4 eV per atom on average, and a compound carries its elements' errors in proportion.", "In our tests the cohesive energies of Th to Cm missed by up to 1 eV per atom.", "The states at the Fermi level are averaged over about 0.1 eV.", "A label such as Li1 counts that element's sites, in the structure's order.", "The formation energy is relative to bcc Li, fcc Ag, α-Np and orthorhombic S₈.", "Our list of phases has no other structure of this formula, so none was compared.", "A partly filled 5f shell has several states in r²SCAN, and a calculation can end in one that is up to 0.1 eV per atom above the lowest, with another gap and another ranking of the magnetic orders.", "The moments on neptunium are the spins alone, without the orbital moment, which opposes the spin and is usually as large or larger. The real moments on neptunium, and their order, may be quite different, or they may vanish.", "Neptunium has no stable isotope, so this crystal is radioactive.", "r²SCAN puts the filled 5f levels of neptunium too high and the empty ones too low, which can close a gap.", "r²SCAN can give a metal moments that are too large, or that the real one lacks, and can choose the wrong order."], "structure": {"cell": {"a": 6.674, "b": 10.83, "c": 6.676, "beta": 112.57}, "sites": [["Li", "2a", 0, 0, 0], ["Li", "4g", 0, 0.3398, 0], ["Ag", "4h", 0, 0.177, 0.5], ["Np", "2d", 0, 0.5, 0.5], ["S", "4i", 0.2509, 0, 0.722], ["S", "8j", 0.2311, 0.3386, 0.767]], "relaxed_in": "r²SCAN", "before_relaxation": {"source": "a calculated one from the Alexandria database", "space_group": "C2/m", "cell": {"a": 6.728, "b": 10.822, "c": 6.719, "beta": 112.91}, "sites": [["Li", "2a", 0, 0, 0], ["Li", "4g", 0, 0.3389, 0], ["Ag", "4h", 0, 0.1766, 0.5], ["Np", "2d", 0, 0.5, 0.5], ["S", "4i", 0.2511, 0, 0.7205], ["S", "8j", 0.2299, 0.3386, 0.7683]]}}, "values": {"formation_energy_eV_per_atom": -1.002, "energy_above_hull_meV_per_atom": 84, "cohesive_energy_eV_per_atom": 3.71, "band_gap_eV": 0.0, "states_at_fermi_level_per_eV_per_atom": 0.24, "unenhanced_sommerfeld_coefficient_mJ_per_K2_per_mol_of_atoms": 0.57, "density_g_per_cm3": 4.96, "volume_Å3_per_atom": 18.57, "magnetic_order": "antiferromagnetic", "kind_of_order_is_decided_in_this_method": true, "net_moment_μB_per_formula_unit": 0.0, "formation_energy_with_spin_orbit_eV_per_atom": -1.012, "band_gap_with_spin_orbit_eV": 0.0, "states_at_fermi_level_with_spin_orbit_per_eV_per_atom": 0.27, "dimensions_of_bonding": 3, "is_polar": false, "nearest_neighbours_Å": {"Ag–S": 2.55, "Np–S": 2.55, "Li–S": 2.56}, "neighbours": {"Li1": "6 S (4 at 2.56 and 2 at 2.94 Å) [LiS₆ octahedron, uneven bonds, angles 86 to 94°]", "Li2": "6 S (2 at 2.58, 2 at 2.62 and 2 at 2.69 Å) [LiS₆ octahedron, angles 86 to 97°]", "Ag": "6 S (2 at 2.55, 2 at 2.60 and 2 at 2.98 Å) [AgS₆ octahedron, uneven bonds, angles 84 to 97°]", "Np": "6 S (4 at 2.55 and 2 at 2.62 Å) [NpS₆ octahedron, angles 87 to 93°]", "S1": "2 Ag at 2.60 Å, 3 Li (2 at 2.62 and 1 at 2.94 Å) and 1 Np at 2.62 Å", "S2": "1 Np at 2.55 Å, 2 Ag at 2.55 and 2.98 Å and 3 Li (1 at 2.56, 1 at 2.58 and 1 at 2.69 Å)"}, "shortest_distances_of_other_pairs_Å": {"Li–Li": 3.47, "Ag–Np": 3.5, "Ag–Ag": 3.69, "Li–Np": 3.71, "Li–Ag": 3.71}, "lowest_mixture_of_other_formulas": [{"formula": "LiAgS", "space_group": "Fddd", "share_of_atoms": 0.417, "formation_energy_eV_per_atom": -0.824, "structure_is_by_analogy": true}, {"formula": "NpS3", "space_group": "P2_1/m", "share_of_atoms": 0.333, "formation_energy_eV_per_atom": -1.451, "structure_is_by_analogy": true}, {"formula": "Li2S", "space_group": "Fm-3m", "share_of_atoms": 0.167, "formation_energy_eV_per_atom": -1.511, "structure_is_from": "the Materials Project"}, {"formula": "AgS2", "space_group": "Pa-3", "share_of_atoms": 0.083, "formation_energy_eV_per_atom": -0.08, "structure_is_by_analogy": true}], "energy_above_that_mixture_meV_per_atom": 84}, "notes_on_the_results": {"notes": ["Through its 6 S, each Li shares edges with 6 Li, 4 Ag and 2 Np, and corners with 4 Ag and 2 Np. Through its 6 S, Ag shares edges with 6 Li, 3 Ag and 3 Np, and corners with 6 Li. Through its 6 S, Np shares edges with 6 Li and 6 Ag, and corners with 6 Li."]}, "run_times": {"relaxation_and_ground_state": ["The learned potential PET-OMat, first guess at the structure, which DFT may not use (12 atoms): 13 s on 4 vCPUs (Intel Xeon).", "r²SCAN single point, 2 runs (12 atoms): 41 s (45 k-points, spin-polarised) and 44 s (6×6×6 k-mesh, light settings) on 4 vCPUs (Intel Xeon).", "r²SCAN single point, 16 runs (spin-polarised): from 28 s (12 atoms, 192 k-points, light settings) to 11 min (24 atoms, 108 k-points, light settings) on 16 vCPUs, summing to 55 min.", "r²SCAN relaxation (12 atoms, 192 k-points, spin-polarised, 9 steps): 2.9 min on 16 vCPUs (Intel Xeon).", "r²SCAN single point with band energies (24 atoms, 256 k-points, bands at 145 k-points, spin-polarised): 3.5 min on 16 vCPUs (Intel Xeon).", "r²SCAN single point with density of states (24 atoms, 42 k-points, 336-point k-mesh for the density of states, spin-polarised): 47 s on 16 vCPUs (Intel Xeon).", "r²SCAN+SOC single point with density of states (24 atoms, 42 k-points, 336-point k-mesh for the density of states): 14 min on 16 vCPUs (AMD EPYC).", "Together these used 20 vCPU-hours."]}}